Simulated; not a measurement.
{"formula": "C4H2Ag2O4", "space_group": "P2_1/c", "property": "relaxed structure and formation energy", "method": {"name": "r²SCAN+rVV10", "program": "dft", "known_error": "On molecular and organic crystals with hydrogen in our tests, none with a Hubbard U, it put 14 formation energies 0.1 eV per atom below their measured enthalpies, and made volumes 5% too small, on average. Its competing phases and elements may have used any of our builds. Put on one zero, their energies agreed within 0.13 meV per atom in nine of ten, but about one magnetic run in fifty ended in another state."}, "notes": ["The hull is built from a list of measured and predicted phases of these elements, in the same method. Most of those were relaxed by a learned potential and then loosely by DFT, which in a few left the potential's cell as it was.", "In our tests the cohesive energies of 22 transition metals missed by 0.4 eV per atom on average, and a compound carries its elements' errors in proportion.", "An organic compound can lie far above the hull and still keep, since its bonds change only over high barriers.", "The groups are judged by their atoms' distances, and leave out bonds to metals.", "A label such as Ag1 counts that element's sites, in the structure's order.", "The formation energy is relative to fcc Ag, H₂ molecules, graphite and O₂ molecules.", "Our list of phases has no other structure of this formula, so none was compared.", "r²SCAN+rVV10 puts Cu's and Ag's filled d levels too high, so such a compound's gap is typically 0.8 to 1.5 eV too narrow, and can close."], "values": {"formation_energy_eV_per_atom": -0.521, "energy_above_hull_meV_per_atom": 265, "cohesive_energy_eV_per_atom": 4.96, "band_gap_eV": 1.96, "gap_is_direct": false, "least_direct_gap_eV": 2.02, "density_g_per_cm3": 4.26, "volume_Å3_per_atom": 10.72, "magnetic_order": "none", "covalent_groups_of_non_metals_per_formula_unit": {"C4H2O4": 1}, "dimensions_of_bonding": 3, "is_polar": false, "nearest_neighbours_Å": {"H–C": 1.09, "C–O": 1.26, "Ag–O": 2.19, "Ag–C": 2.32}, "neighbours": {"Ag1": "4 O (2 at 2.19 to 2.22 and 2 at 2.56 to 2.57 Å, the nearest two 165° apart) and 2 Ag at 2.86 and 3.12 Å [AgO₄, with angles of 76 to 165°]", "Ag2": "2 C at 2.32 and 2.38 Å, 3 O (1 at 2.33 and 2 at 2.34 Å) and 1 Ag at 2.86 Å [1 more C at 2.89 Å]", "H1 and H2": "1 C at 1.09 Å", "C1 and C4": "2 O at 1.26 to 1.27 Å (125° apart) and 1 C at 1.49 to 1.50 Å", "C2 and C3": "1 H at 1.09 Å, 2 C at 1.36 to 1.50 Å (C–C–C 126°) and 1 Ag at 2.32 to 2.38 Å", "O1": "1 C at 1.26 Å and 1 Ag at 2.19 Å (C–O–Ag 117°)", "O2 and O4": "1 C at 1.26 to 1.27 Å and 2 Ag at 2.33 to 2.56 Å", "O3": "1 C at 1.27 Å and 2 Ag at 2.22 and 2.57 Å"}, "lowest_mixture_of_other_formulas": [{"formula": "CO2", "space_group": "Pa-3", "share_of_atoms": 0.375, "formation_energy_eV_per_atom": -1.384, "structure_is_from": "the Materials Project"}, {"formula": "H2O", "space_group": "R-3", "share_of_atoms": 0.25, "formation_energy_eV_per_atom": -1.067, "structure_is_from": "the Materials Project"}, {"formula": "C", "share_of_atoms": 0.208}, {"formula": "Ag", "share_of_atoms": 0.167}], "energy_above_that_mixture_meV_per_atom": 265}, "measured": ["Measured at an unlisted temperature: a = 5.298 Å, b = 9.253 Å, c = 11.418 Å and β = 105.16° (Eriksson and Kritikos, Acta Crystallographica C, 1995; COD 2003736). The relaxed volume is 4.8% smaller. In the measured cell, the relaxed fractional coordinates put every atom but H within 0.12 Å of its measured place, and every H within 0.40 Å. A measured place of H is often rough, above all where it was found with X-rays, which hardly see H and put it too near the atom that it is bonded to. One Ag atom's 2 nearest C in the measured crystal lie at a mean of 2.49 Å, and in the relaxed one the same atoms lie at a mean of 2.35 Å. Either the calculation or the measurement may be at fault, since published coordinates are often much less sure than the cell.", "Measured: volume 11.26 Å³/atom (293 K, diffraction)."], "structure": {"cell": {"a": 5.207, "b": 9.065, "c": 11.188, "beta": 103.1}, "sites": [["Ag", "4e", 0.015, 0.1718, 0.4932], ["Ag", "4e", 0.426, 0.1316, 0.1096], ["H", "4e", 0.0238, 0.6864, 0.3004], ["H", "4e", 0.3888, 0.1973, 0.3496], ["C", "4e", 0.0121, 0.0455, 0.8561], ["C", "4e", 0.0988, 0.0881, 0.2155], ["C", "4e", 0.326, 0.0924, 0.3047], ["C", "4e", 0.4863, 0.5375, 0.8605], ["O", "4e", 0.1386, 0.6528, 0.6386], ["O", "4e", 0.2518, 0.0379, 0.9129], ["O", "4e", 0.2682, 0.0302, 0.6337], ["O", "4e", 0.3732, 0.6403, 0.904]], "relaxed_in": "r²SCAN+rVV10", "before_relaxation": {"source": "a measured one from the Crystallography Open Database", "space_group": "P2_1/c", "cell": {"a": 5.298, "b": 9.253, "c": 11.418, "beta": 105.16}, "sites": [["Ag", "4e", 0.0009, 0.1759, 0.4923], ["Ag", "4e", 0.4457, 0.1271, 0.1097], ["H", "4e", 0.0161, 0.6622, 0.2849], ["H", "4e", 0.345, 0.1691, 0.3613], ["C", "4e", 0.0022, 0.0481, 0.8566], ["C", "4e", 0.1071, 0.0828, 0.2163], ["C", "4e", 0.326, 0.0843, 0.3081], ["C", "4e", 0.4903, 0.544, 0.863], ["O", "4e", 0.1489, 0.6472, 0.6336], ["O", "4e", 0.2426, 0.0459, 0.9086], ["O", "4e", 0.2695, 0.0343, 0.6274], ["O", "4e", 0.3782, 0.646, 0.9014]]}}, "notes_on_the_results": {"notes": ["DFT reaches this structure both by itself and after a learned potential has taken the relaxation's first steps. No distortion of lower symmetry was looked for, except any that an order of spins or orbitals brings, so the crystal may be unstable against one.", "Through its 4 O, Ag1 shares an edge with 1 Ag, and a corner with 1 Ag (Ag–O–Ag 110°). Through its 3 O, Ag2 shares an edge with 1 Ag, and a corner with 1 Ag (Ag–O–Ag 110°). That count leaves out C.", "The relaxed crystal is itself among the listed phases, and the Materials Project or the COD lists a sample in its space group.", "No moments survive from a start with parallel spins.", "The band gap is indirect, from a point near k = (0.38, 0, −0.12) to a point near k = (0.17, 0, −0.11). At their nearest, the two edges' k-points lie 0.26 Å⁻¹ apart. The least direct gap lies at a point near k = (0.3, 0, −0.2). Here k is in the reciprocal axes of the conventional cell."]}, "run_times": {"relaxation_and_ground_state": ["The learned potential PET-MAD, first guess at the structure, which DFT may not use (48 atoms): 37 s on 4 vCPUs (AMD EPYC).", "r²SCAN+rVV10 single point, 3 runs (48 atoms): from 35 s to 42 s (both of those: 20 k-points, spin-polarised) on 4 vCPUs, summing to 1.9 min.", "r²SCAN+rVV10 relaxation (48 atoms, 20 k-points, 10 steps): 79 s on 4 vCPUs (Intel Xeon Platinum 8488C).", "r²SCAN+rVV10 relaxation (48 atoms, 16 k-points, 8 steps): 17 s on 16 vCPUs (AMD EPYC).", "r²SCAN+rVV10 single point with band energies, 2 runs (48 atoms, 20 k-points): 13 s (bands at 30 k-points) and 29 s (bands at 75 k-points) on 16 vCPUs (AMD EPYC).", "r²SCAN+rVV10 single point with band energies (48 atoms, 20 k-points, bands at 36 k-points): 50 s on 4 vCPUs (Intel Xeon 6975P-C).", "Together these used 34 vCPU-minutes."]}}